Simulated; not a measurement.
{"formula": "BaSn(SO4)2", "space_group": "P-3", "property": "Bader charges", "method": {"name": "r²SCAN, with Bader's analysis of the density", "program": "our DFT code", "known_error": "In our tests on over 100 crystals, our DFT code's and VASP's mean charges of an element differed by 0.01 e in the median, and by about 0.3 e at most, in perchlorates, where our DFT code's match a calculation with all the electrons."}, "notes": ["A Bader charge is not an oxidation state: in a salt it's usually smaller, and in an alloy it also counts how the atoms share the space.", "Our own script averages the atoms' charges, and gives any maximum of the density on a bond between two like atoms of a non-metal or metalloid to those atoms.", "The values leave out spin–orbit coupling.", "The remaining notes are on the crystal's structure and ground state.", "The gap in r²SCAN is typically 20 to 30% too narrow, by our tests."], "structure": {"cell": {"a": 5.154, "c": 8.264}, "sites": [["Ba", "1a", 0, 0, 0], ["Sn", "1b", 0, 0, 0.5], ["S", "2d", "1/3", "2/3", 0.2274], ["O", "2d", "1/3", "2/3", 0.0482], ["O", "6g", 0.0926, 0.3704, 0.2849]], "relaxed_in": "r²SCAN", "starting_structure": "a calculated one from the Alexandria database"}, "values": {"mean_charges_e": {"Ba": 1.72, "Sn": 1.64, "S": 4.05, "O": -1.43}, "mean_basin_volumes_Å3": {"Ba": 24.0, "Sn": 22.3, "S": 3.6, "O": 16.7}}, "ground_state": {"method": "r²SCAN", "program": "our DFT code", "energy_above_hull_meV_per_atom": 91, "magnetic_order": "none"}, "run_times": {"this_property": ["Our DFT code, r²SCAN single point with Bader charges (12 atoms, 245 k-points): 18 s on 4 vCPUs (AMD EPYC)."]}}